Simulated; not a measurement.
{"formula": "GdHfF7", "space_group": "P2_1", "property": "orbital make-up of the electronic states", "method": {"name": "r²SCAN, with Löwdin's projections of the states", "program": "our DFT code", "known_error": "In our tests on 61 crystals, our DFT code and VASP agreed within 0.05 eV on a centre and 1 point on a share nine times in ten, but another choice of orbitals often changes a share by 10 to 60% of itself, and typically moves a centre by 0.1 eV, or by 0.3 for an early metal's d and 0.7 for a metal's p."}, "notes": ["Our DFT code projects the states on free atoms' orbitals, made orthogonal by Löwdin's method, and our own script averages over energy, so counts and shares are approximate.", "A shell's centre is the mean energy of the middle 80% of its filled states, over all its element's atoms, and its marks are the means around their 10% and 90% points. Its count includes its share of the bonds, so a formally empty shell has one too.", "What a shell has below the lowest energy that is counted, as in the 2s bands of N, O and F, is left out, so its count can be short.", "r²SCAN puts Gd's filled 4f states about 3 eV too high, and its empty ones too low.", "Energies are from the valence-band top, and states are counted down to −12 eV. A shell may have gaps between its marks, so its centre is a mean and needn't be a level. Weight in a distant band can pull a mark far out, and the centre too.", "The shares of the highest filled and the lowest empty state are means over any states that are degenerate with them. Those within 0.3 eV can differ, since a flatter band nearby can outweigh that state.", "The rest of the states lies in shells that aren't named, such as most elements' outer s, or in no orbital, as between the atoms. Most metals' empty p shells aren't projected on, so their neighbours' counts and shares take in part of that weight.", "The d shell of Gd is wide enough to take in part of the neighbours' states, so its weight in the filled states can be too high.", "These states are calculated without spin–orbit coupling, which would split Gd 4f and Hf 5d.", "The remaining notes are on the crystal's structure and ground state.", "The gap of a halide in r²SCAN is typically 25 to 35% too narrow, by our tests.", "With spin–orbit coupling a gap in r²SCAN is usually too narrow, so it needn't be nearer the real one than the gap without.", "r²SCAN can choose the wrong magnetic order, or give one to a crystal that really has none."], "caution": "The crystal's structure or ground state is in some doubt; see the notes after the results.", "values": {"filled_shells": {"Gd 5d": {"electrons_per_atom": 0.9, "centre_eV": -2.39, "lower_mark_eV": -3.5, "upper_mark_eV": -1.0}, "Gd 4f": {"electrons_per_atom": 7.0, "centre_eV": -0.53, "lower_mark_eV": -1.4, "upper_mark_eV": -0.2}, "Hf 5d": {"electrons_per_atom": 1.4, "centre_eV": -2.82, "lower_mark_eV": -3.6, "upper_mark_eV": -1.8}, "F 2p": {"electrons_per_atom": 5.5, "centre_eV": -1.69, "lower_mark_eV": -3.2, "upper_mark_eV": -0.5}}, "shares_within_0.3_eV_of_the_valence_band_top_percent": {"F 2p": 59, "Gd 4f": 39, "Gd 5d": 1, "the rest": 1}, "shares_within_0.3_eV_of_the_conduction_band_bottom_percent": {"Gd 4f": 98, "F 2p": 1, "Hf 5d": 1}, "shares_of_the_highest_filled_state_percent": {"F 2p": 80, "Gd 4f": 19}, "shares_of_the_lowest_empty_state_percent": {"Gd 4f": 98, "Hf 5d": 1, "the rest": 1}}, "structure": {"cell": {"a": 6.111, "b": 5.781, "c": 8.279, "beta": 102.78}, "sites": [["Gd", "2a", 0.155, 0, 0.1873], ["Hf", "2a", 0.3132, 0.991, 0.725], ["F", "2a", 0.0667, 0.2232, 0.7102], ["F", "2a", 0.0498, 0.3068, 0.0231], ["F", "2a", 0.1016, 0.7219, 0.7089], ["F", "2a", 0.2646, 0.9981, 0.4786], ["F", "2a", 0.3598, 0.9864, 0.9717], ["F", "2a", 0.4462, 0.2533, 0.2673], ["F", "2a", 0.4418, 0.7286, 0.2554]], "relaxed_in": "r²SCAN", "starting_structure": "a calculated one from the Materials Project"}, "ground_state": {"method": "r²SCAN", "program": "our DFT code", "energy_above_hull_meV_per_atom": 17, "magnetic_order": "antiferromagnetic", "kind_of_order_is_decided_in_this_method": false}, "notes_on_the_results": {"notes": ["The remaining notes are on the crystal's structure and ground state.", "The magnetic order is undecided, since the lowest states are too close to rank with confidence.", "The gap depends on the order: in r²SCAN and on the same k-points, another state, with a net moment of 7.0 μB per formula unit, has a gap that is 0.09 eV narrower."]}, "run_times": {"this_property": ["Our DFT code, r²SCAN single point with density of states (18 atoms, 75 k-points, 700-point k-mesh for the density of states, spin-polarised): 11 min on 16 vCPUs (Intel Xeon)."]}}